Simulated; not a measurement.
{"formula": "Sb2TeSe2", "space_group": "R3m", "property": "phonon-limited carrier mobility", "of": {"carriers": "electrons"}, "method": {"name": "An attempt at the iterated Boltzmann equation with all phonons and electron–phonon matrix elements in PBEsol at the structure given, dipoles and quadrupoles included, on bands that our own script fitted to HSE06's, with spin–orbit coupling in the bands but not in the permittivities", "program": "ABINIT 10.8.3, and our DFT code for HSE06's bands"}, "notes": ["The remaining notes are on the crystal's structure and ground state.", "The ground state's two gaps alone don't show whether spin–orbit coupling has inverted the bands.", "Without spin–orbit coupling, a narrow gap in r²SCAN+rVV10 of a compound of Sb, Te, Hg or Tl can be too wide as well as too narrow.", "With spin–orbit coupling a gap in r²SCAN+rVV10 is usually too narrow, unless the bands are inverted, so it needn't be nearer the real one than the gap without."], "caution": "Some of these results are doubtful; see the notes after them.", "structure": {"cell": {"a": 4.116, "c": 29.681}, "sites": [["Sb", "3a", 0, 0, 0], ["Sb", "3a", 0, 0, 0.2097], ["Te", "3a", 0, 0, 0.3928], ["Se", "3a", 0, 0, 0.6041], ["Se", "3a", 0, 0, 0.8258]], "relaxed_in": "r²SCAN+rVV10", "starting_structure": "a calculated one from the Materials Project"}, "values": {"drift_mobility_300K_cm2_per_V_s": null}, "ground_state": {"method": "r²SCAN+rVV10", "program": "our DFT code", "energy_above_hull_meV_per_atom": 9, "magnetic_order": "none"}, "notes_on_the_results": {"notes": ["No value is given, since our fit of PBEsol's bands to HSE06's misses some of HSE06's levels near the edge by too much. The valleys that are named are PBEsol's, so their places and number may be wrong, above all if it inverts the bands.", "The run's numbers follow all the same, and may be far off. Its mobility at 300 K came out at 980 cm²/(V s) as a mean over directions, with 1,100 in the basal plane and 780 along c.", "The electrons lie in one valley at Γ. The band's next minimum is 0.34 eV further from the gap, in six valleys near k = (0.28, 0, 0.84) in the cell's reciprocal vectors. The valleys' places and number are PBEsol's.", "Averaged over the electrons at 300 K, their conductivity mass is 0.19 mₑ as a mean over directions and their density-of-states mass 0.26 mₑ. The mobility and that conductivity mass imply that they lose their momentum every 100 fs.", "With PBEsol's gap widened by 0.25 eV, and without spin–orbit coupling, the electronic permittivity is 26.7 and the static one 88.2 as a mean over directions. The difference between their inverses, 0.026, and the polar phonons' energy set how strongly those of long wavelength scatter. The highest phonon has 24 meV. At shorter wavelengths the scattering keeps more of PBEsol's own screening.", "With a third as many wavevectors for the carriers, the mobility is 123% higher, so the value isn't converged.", "The phonon that bends the layers is hard to interpolate, and its speed wasn't corrected, so the scattering by it may be wrong.", "The remaining notes are on the crystal's structure and ground state.", "Learned potentials relaxed some other structures of this formula and put them higher, and DFT didn't calculate them, so one may still be lower."], "on_the_method": {"known_error": "It leaves out defects, dopants, polarons and two-phonon scattering, and our tests, in which ten mobilities came out 0.7 to 3.2 times those measured, had no run that failed a check, as this one did."}}, "run_times": {"this_property": ["ABINIT, PBEsol search for band valleys with its ground state (5 atoms, bands with spin–orbit coupling): 20 min on 32 vCPUs (AMD EPYC).", "ABINIT, PBEsol DFPT electron–phonon coupling with its ground state and iterative Boltzmann mobilities (5 atoms, 4×4×4 q-mesh, k-meshes up to 54×54×54 near the band edge, bands with spin–orbit coupling): 3.1 h on 60 vCPUs (Intel Xeon)."]}}